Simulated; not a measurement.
{"formula": "Gd(NO3)(OH)2", "space_group": "P2_1", "property": "altermagnetism and spin splitting", "method": {"name": "r²SCAN+rVV10", "program": "dft", "known_error": "Its classing of a given order agreed with a second analysis for all 137 antiferromagnets in our tests, so it is as sure as the calculated order and structure."}, "notes": ["These values belong to the calculated collinear order, which may well not be the real one, and another order would have others.", "The remaining notes are on the crystal's structure and ground state.", "The gap in r²SCAN+rVV10 is typically 20 to 30% too narrow, by our tests.", "r²SCAN+rVV10 can choose the wrong magnetic order, or give one to a crystal that really has none."], "caution": "Some of these results are doubtful; see the notes after them.", "values": {"is_altermagnet": false, "largest_spin_moment_within_a_sphere_μB": 6.89, "best_other_order_less_best_altermagnet_meV_per_magnetic_atom": -0.4}, "structure": {"cell": {"a": 6.245, "b": 3.71, "c": 7.663, "beta": 97}, "sites": [["Gd", "2a", 0.2362, 0, 0.4059], ["N", "2a", 0.28, 0.3772, 0.0686], ["H", "2a", 0.0999, 0.9968, 0.7613], ["H", "2a", 0.3337, 0.4795, 0.6909], ["O", "2a", 0.0229, 0.0049, 0.6437], ["O", "2a", 0.1546, 0.115, 0.0773], ["O", "2a", 0.3138, 0.5116, 0.9296], ["O", "2a", 0.3742, 0.4974, 0.2146], ["O", "2a", 0.3766, 0.4942, 0.574]], "relaxed_in": "r²SCAN+rVV10", "starting_structure": "a measured one from the Crystallography Open Database"}, "ground_state": {"method": "r²SCAN+rVV10", "program": "dft", "energy_above_hull_meV_per_atom": 0, "magnetic_order": "antiferromagnetic"}, "notes_on_the_results": {"notes": ["In the calculated order, spins are opposed in all of the Gd–Gd pairs at 3.71 Å and in half at 3.90 Å. The real crystal's pattern can be another.", "It isn't an altermagnet, since a translation takes one spin's atoms to the other's, which makes the two spins' bands the same at every k-point. Of the orders that were searched, the best altermagnet lies within 0.5 meV per Gd of it, which is too close to rank. That compares the best order of each sort on the structure and k-points of the search's rougher runs, and so leaves out what each gains by relaxing."]}}